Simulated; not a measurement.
{"formula": "WNi14Cu", "space_group": "P4/mmm", "property": "relaxed structure and formation energy", "method": {"name": "r²SCAN", "program": "dft", "known_error": "On magnetic metals in our tests, it missed measured formation enthalpies by 0.08 eV per atom and volumes by 2% on average. Its competing phases and elements may have used any of our builds. Put on one zero, their energies agreed within 0.13 meV per atom in nine of ten, but about one magnetic run in fifty ended in another state."}, "notes": ["A learned potential took the relaxation's first steps, and DFT finished it. No distortion of lower symmetry was looked for, except any that an order of spins or orbitals brings, so the crystal may be unstable against one.", "The values with spin–orbit coupling rest on a further run, with no atom moved and the spins started along c. All the others leave it out.", "The hull is built from a list of measured and predicted phases of these elements, in the same method. Most of those were relaxed by a learned potential and then loosely by DFT, which in a few left the potential's cell as it was.", "In our tests the cohesive energies of 22 transition metals missed by 0.4 eV per atom on average, and a compound carries its elements' errors in proportion.", "The states at the Fermi level are averaged over about 0.1 eV.", "A label such as Ni1 counts that element's sites, in the structure's order.", "The formation energy is relative to bcc W, ferromagnetic fcc Ni and fcc Cu.", "Our list of phases has no other structure of this formula, so none was compared.", "r²SCAN can give a metal moments that are too large, or that the real one lacks, and can choose the wrong order."], "caution": "Some of these results are doubtful; see the notes after them.", "values": {"formation_energy_eV_per_atom": 0.027, "energy_above_hull_meV_per_atom": 47, "cohesive_energy_eV_per_atom": 4.79, "band_gap_eV": 0.0, "states_at_fermi_level_per_eV_per_atom": 1.08, "unenhanced_sommerfeld_coefficient_mJ_per_K2_per_mol_of_atoms": 2.54, "density_g_per_cm3": 10.22, "volume_Å3_per_atom": 10.86, "magnetic_order": "ferromagnetic", "kind_of_order_is_decided_in_this_method": false, "net_moment_μB_per_formula_unit": 7.19, "formation_energy_with_spin_orbit_eV_per_atom": 0.028, "band_gap_with_spin_orbit_eV": 0.0, "states_at_fermi_level_with_spin_orbit_per_eV_per_atom": 1.09, "dimensions_of_bonding": 3, "is_polar": false, "nearest_neighbours_Å": {"Ni–Ni": 2.46, "Ni–Cu": 2.49, "W–Ni": 2.49}, "neighbours": {"W": "12 Ni (4 at 2.49 and 8 at 2.51 Å) [cuboctahedron]", "Ni1, Ni2 and Ni3": "12 Ni at 2.46 to 2.49 Å [cuboctahedron]", "Ni4": "2 W at 2.49 Å, 2 Cu at 2.49 Å and 8 Ni at 2.50 Å [cuboctahedron]", "Ni5": "10 Ni at 2.46 to 2.50 Å, 1 Cu at 2.50 Å and 1 W at 2.51 Å [cuboctahedron]", "Cu": "12 Ni (4 at 2.49 and 8 at 2.50 Å) [cuboctahedron]"}, "shortest_distances_of_other_pairs_Å": {"W–Cu": 3.52}, "lowest_mixture_of_other_formulas": [{"formula": "Ni", "share_of_atoms": 0.625}, {"formula": "WNi4", "space_group": "I4/m", "share_of_atoms": 0.312, "formation_energy_eV_per_atom": -0.061, "structure_is_from": "the Materials Project"}, {"formula": "Cu", "share_of_atoms": 0.062}], "energy_above_that_mixture_meV_per_atom": 47}, "structure": {"cell": {"a": 4.983, "c": 6.998}, "sites": [["W", "1a", 0, 0, 0], ["Ni", "1b", 0, 0, 0.5], ["Ni", "1d", 0.5, 0.5, 0.5], ["Ni", "2e", 0, 0.5, 0.5], ["Ni", "2f", 0, 0.5, 0], ["Ni", "8r", 0.2507, 0.2507, 0.2541], ["Cu", "1c", 0.5, 0.5, 0]], "relaxed_in": "r²SCAN", "before_relaxation": {"source": "a calculated one from the Alexandria database", "space_group": "P4/mmm", "cell": {"a": 5.046, "c": 7.059}, "sites": [["W", "1a", 0, 0, 0], ["Ni", "1b", 0, 0, 0.5], ["Ni", "1d", 0.5, 0.5, 0.5], ["Ni", "2e", 0, 0.5, 0.5], ["Ni", "2f", 0, 0.5, 0], ["Ni", "8r", 0.2502, 0.2502, 0.2534], ["Cu", "1c", 0.5, 0.5, 0]]}}, "notes_on_the_results": {"notes": ["The magnetic order is undecided, since the lowest states are too close to rank with confidence."]}, "run_times": {"relaxation_and_ground_state": ["The learned potential PET-OMat, first guess at the structure, which DFT may not use (16 atoms): 9 s on 4 vCPUs (Intel Xeon).", "r²SCAN single point, 15 runs (16 atoms): from 28 s (64 k-points, spin-polarised) to 2.2 min (256 k-points, spin-polarised, light settings) on 4 vCPUs (Intel Xeon), summing to 21 min.", "r²SCAN single point, 37 runs (spin-polarised): from 17 s (16 atoms, 256 k-points, light settings) to 4.0 min (32 atoms, 600 k-points) on 16 vCPUs, summing to 29 min.", "r²SCAN relaxation, 2 runs (spin-polarised): 10 s (16 atoms, 216 k-points, 5 steps) and 2.0 min (32 atoms, 600 k-points, 4 steps) on 16 vCPUs (AMD EPYC).", "r²SCAN single point, 6 runs (16 atoms, 256 k-points, spin-polarised, light settings): 2.1 to 15 min each on 16 vCPUs, summing to 40 min.", "r²SCAN single point, 4 runs (16 atoms, 256 k-points, spin-polarised, light settings): 2.9 to 7.0 min each on 32 vCPUs (Intel Xeon), summing to 22 min.", "r²SCAN single point (16 atoms, 256 k-points, spin-polarised, light settings): 14 min on 4 vCPUs (Intel Xeon).", "r²SCAN single point, with its SCF unconverged (16 atoms, 256 k-points, spin-polarised, light settings): 8.2 min on 16 vCPUs (Intel Xeon).", "r²SCAN single point, with its SCF unconverged (16 atoms, 256 k-points, spin-polarised, light settings): 23 min on 4 vCPUs (Intel Xeon).", "r²SCAN single point with band energies (16 atoms, 1,200 k-points, bands at 144 k-points, spin-polarised): 89 s on 16 vCPUs (Intel Xeon).", "r²SCAN single point with density of states (16 atoms, 108 k-points, 864-point k-mesh for the density of states, spin-polarised): 11 s on 16 vCPUs (AMD EPYC).", "r²SCAN+SOC single point with density of states (16 atoms, 108 k-points, 864-point k-mesh for the density of states): 2.3 min on 16 vCPUs (Intel Xeon).", "Together these used 38 vCPU-hours."]}}